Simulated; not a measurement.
{"formula": "HfFeIr", "space_group": "Imma", "property": "plasma frequency and Fermi velocity", "method": {"name": "r²SCAN", "program": "The DFT code and BoltzTraP2 26.3.1", "known_error": "In our tests on 28 metals, its plasma frequencies missed the measured ones by 13% in the median and were mostly too high, most of all in the magnets Fe and FeSn, at 1.7 and 2.6 times the measured."}, "notes": ["BoltzTraP2 interpolated the bands from 330 irreducible k-points. The sums over the Fermi surface are at 300 K, without spin–orbit coupling. The plasma frequency is Drude's, unscreened. All electrons are taken to have one mean free path λ, which isn't calculated. Correlations that make electrons heavier are left out.", "These are the figures of the magnetic order that is given, and can change much with that order.", "The remaining notes are on the crystal's structure and ground state.", "r²SCAN puts the magnetic metals Cr, Fe and Co too low in energy beside many of their compounds, so one that has been made can seem unstable, most of all where that element is among its competing phases.", "r²SCAN can give a metal moments that are too large, or that the real one lacks, and can choose the wrong order."], "values": {"plasma_frequency_eV": 3.82, "rms_fermi_velocity_1e5_m_per_s": 3.8, "resistivity_times_mean_free_path_1e-16_ohm_m2": 13.5, "lowest_plasma_frequency_eV": 3.18, "highest_plasma_frequency_eV": 4.19, "resistivity_times_mean_free_path_along_best_axis_1e-16_ohm_m2": 11.7, "resistivity_times_mean_free_path_along_worst_axis_1e-16_ohm_m2": 18.3, "spin_polarisation_of_current_percent": -3}, "structure": {"cell": {"a": 4.881, "b": 5.397, "c": 7.119}, "sites": [["Hf", "4e", 0, 0.25, 0.6199], ["Fe", "4c", 0.25, 0.25, 0.25], ["Ir", "4a", 0, 0, 0]], "relaxed_in": "r²SCAN", "starting_structure": "a calculated one from the Alexandria database"}, "ground_state": {"method": "r²SCAN", "program": "dft", "energy_above_hull_meV_per_atom": 51, "magnetic_order": "ferromagnetic"}, "notes_on_the_results": {"notes": ["The plasma frequency is 4.19 eV along a, 4.02 along c and 3.18 along b, with a root mean square of 3.82.", "The resistivity times λ is 11.7 × 10⁻¹⁶ Ω m² along a, 12.1 along c and 18.3 along b, with a harmonic mean of 13.5.", "The mean plasma frequency is 2.66 eV for the majority spin and 2.74 eV for the minority spin, which add in squares. In these sums the two spins have 0.22 and 0.38 states per eV and atom, with root-mean-square velocities of 4.36 and 3.43 × 10⁵ m/s. With one relaxation time, the current's spin polarisation is 3%, in favour of the minority spin."]}, "run_times": {"this_property": ["r²SCAN single point with band energies, 3 runs (6 atoms, 1,024 k-points, spin-polarised): from 14 s (bands at 140 k-points) to 23 s (bands at 320 k-points) on 16 vCPUs (AMD EPYC), summing to 58 s.", "BoltzTraP2, band interpolation and Boltzmann transport, 2 runs (6 atoms, 10 bands): 6 s (140 irreducible k-points) and 6 s (330 irreducible k-points) on 4 vCPUs (Intel Xeon).", "Together these used 16 vCPU-minutes."]}}